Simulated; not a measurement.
{"step": "HCO* → CH* + O*", "face": "Ni₂Al₃(10-11)", "about": "Part of a network of reactions for the thermal atomic layer deposition of Ni2Al3 on itself. The slab was cut from the crystal at rev-vdW-DF2's lattice (a = 4.023, c = 4.895 Å), and is 8.5 Å thick, with its lowest 56% of atoms held and Al outermost. In rev-vdW-DF2 it had the lowest surface energy of 27 endings of 9 low-index faces that aren't polar, each in its smallest cell, at chemical potentials midway between those of the film's equilibria with its two neighbouring solids. In rev-vdW-DF2's tests of this slab with Cl, CO and an adatom, a finer k-mesh than the energies' moved an energy of adsorption by up to 0.01 eV (0.9%), a wider cell (where the site was the same) by 0.01 eV (0.9%), and more held layers by 0.04 eV (2.9%), where the percentages are of those energies' mean size.", "method": "Plane-wave PAW DFT in our DFT code. rev-vdW-DF2 made the structures and vibrations, from starts that learned potentials proposed, and r²SCAN+rVV10, optB88-vdW and RPBE are single points on those structures. optB88-vdW is close kin to rev-vdW-DF2, so their agreement shows little, and RPBE has no dispersion, so it binds large fragments too weakly. A star marks what is adsorbed. Each fragment is alone in its cell on a clean face, where a film that grows is crowded and rough. Energies are electronic, with no zero-point energy unless they say so. The slab is Al60Ni30, with its lowest 50 atoms held, in a cell of 1.21 nm² by 25 Å, with a dipole correction. Its k-mesh is 2×2 shifted for structures and 3×3 for energies, which are extrapolated from a Gaussian smearing of 0.2 eV. Each energy had a search for lower electronic states. rev-vdW-DF2's also tested for a magnet, and the other methods have spin only where it found one. Wavenumbers are with the slab held still, so by the reduced mass the stretch of a bond to one of its atoms is too low, by up to about half where that atom is much the lighter. Reactants and products are each at their lowest found, and apart, from runs that aren't among those timed here. Atoms count as bonded within 1.22 times the sum of their covalent radii plus 0.1 Å, and hollows of different stacking aren't told apart.", "search": "The learned potential PET-MAD began 18 scans and 40 guesses with the bonds half made, and refined the lowest, which it also tried at 24 other places. Another learned potential climbed from 32 copies of the lowest tops. DFT tried 1 of the lowest paths, and a lower one may exist. Moves between sites and conformers are taken to be faster than the step. One calculator jumped between all these structures, which is the likely cause of any warning on its trajectory's energy.", "known_errors": ["Against 15 barriers of small molecules on Ru, Rh, Ir and NiAl, derived from measurements (three are those of functionals that match molecular beams, one of them RPBE), the mean absolute error was 0.41 eV (46% of the mean size) in rev-vdW-DF2, 0.50 (55%) in r²SCAN+rVV10, 0.35 (39%) in optB88-vdW and 0.16 (18%) in RPBE. On average rev-vdW-DF2 put the 7 from the gas 0.56 eV (77%) too low, the 5 splittings on the surface 0.29 eV (31%) too low and the 3 recombinations 0.28 eV (22%) too high. In rev-vdW-DF2, 29 differences between them of over 0.2 eV (0.87 on average) were 58% off, and 86% had the right sign. So rev-vdW-DF2 missed our pass mark (0.2 eV and 25%, with differences under 50% off and 85% right in sign). RPBE met it. Trends between faces are barely tested. No measured case had a halogen, a precursor or a large ligand, or was on Mo or a silicide.", "A random 162 steps were searched again on PET-MAD alone, about three times as hard and from another seed. In rev-vdW-DF2 its top was over 0.1 eV lower (about 14% of a typical barrier) in 24, and that much higher in 11. Only 10 of the lower ones were converged saddles that lead to the products, and those were at most 0.5 eV lower.", "As a test of the program alone, VASP made r²SCAN+rVV10 single points on the same structures for 1099 steps of smaller fragments without spin. Its barriers differed from our DFT code's by a mean 0.004 eV (0.6% of their mean size), and by at most 0.03."], "outcome": "The top is a saddle that was converged on DFT's forces, with a negative curvature along its mode. DFT relaxations from its two sides gave the structures before and after it. Those could stop at 0.05 eV/Å, so either may be a shelf and no true minimum.", "top_above_the_reactants_eV": {"rev-vdW-DF2": 0.72, "r²SCAN+rVV10": 0.76, "optB88-vdW": 0.65, "RPBE": 0.71, "range": "0.11 eV, 15% of their mean size (0.11 eV without RPBE)"}, "reaction_energy_eV": {"rev-vdW-DF2": -2.01, "r²SCAN+rVV10": -2.21, "optB88-vdW": -2.03, "RPBE": -2.02, "range": "0.20 eV, 10% of their mean size (0.20 eV without RPBE)", "signs": "agree"}, "rates": {"about": "By transition-state theory, at kT/h over the highest in free energy of the top and the two sides, with no tunnelling, diffusion or count of equivalent paths. Where two fragments meet, a constant is per site, and is to be multiplied by both coverages. The adsorbate's atoms vibrate harmonically on a rigid slab, with imaginary modes and those under 50 cm⁻¹ raised to that, which understates the entropy of what is loosely bound.", "°C": [200, 300, 400], "forward": {"rev-vdW-DF2_zero_point_change_to_the_top_eV": -0.07, "rev-vdW-DF2_prefactor_over_the_top_at_300_°C_per_s": "1.5e+13", "log10_rate_constant_per_s": {"rev-vdW-DF2": [6.2, 7.5, 8.4], "r²SCAN+rVV10": [5.7, 7.1, 8.1], "optB88-vdW": [7.0, 8.1, 8.9], "RPBE": [6.3, 7.6, 8.5], "range": [1.3, 1.0, 0.8], "range_without_RPBE": [1.3, 1.0, 0.8]}}, "backward": {"rev-vdW-DF2_zero_point_change_to_the_top_eV": -0.03, "rev-vdW-DF2_prefactor_over_the_top_at_300_°C_per_s": "1.2e+13", "log10_rate_constant_per_s": {"rev-vdW-DF2": [-15.7, -10.6, -7.1], "r²SCAN+rVV10": [-18.3, -12.8, -8.9], "optB88-vdW": [-15.2, -10.3, -6.8], "RPBE": [-15.7, -10.7, -7.1], "range": [3.1, 2.5, 2.1], "range_without_RPBE": [3.1, 2.5, 2.1]}}}, "in_rev-vdW-DF2": {"apart": {"HCO*": "C to 2 Al; O to 2 Al", "CH*": "C to 4 Al", "O*": "O to 3 Al"}, "along_the_path": {"before": {"eV_against_the_top_on_the_structures_mesh": -0.71, "parting_C1–O3_Å": 1.51, "bonded": "C to 2 Al; O to 2 Al"}, "top": {"eV_against_the_top_on_the_structures_mesh": 0.0, "parting_C1–O3_Å": 2.28, "bonded": "C to 2 Al; O to 2 Al"}, "after": {"eV_against_the_top_on_the_structures_mesh": -1.61, "parting_C1–O3_Å": 3.19, "bonded": "C to 4 Al and 1 Ni; O to 3 Al"}}, "at_the_top": {"bonds_to_the_slab_Å": {"C1–Al(s)": [1.93, 1.95], "O3–Al(s)": [1.76, 1.79]}, "own_bonds_Å": {"C1–H2": 1.1}, "bader_charge_e": -2.84, "bader_charges_e": {"C1": -1.35, "H2": 0.06, "O3": -1.55}, "work_function_eV": {"clean": 3.87, "with_it": 4.01}, "largest_move_of_a_slab_atom_Å": 0.34, "wavenumbers_cm-1": "265i 142 471 485 549 569 636 712 3025", "structure_Å": "C1 0.00 0.00 1.26; H2 -0.07 0.14 2.35; O3 0.61 -2.20 1.18; Al(s) -1.50 -0.09 0.02; Al(s) 1.40 0.59 0.08; Al(s) 2.04 -2.25 0.10; Al(s) -0.59 -2.84 0.07"}}, "run_times": ["a search for a fragment's poses with the learned potential PET-MAD (93 atoms): 183 s on 16 vCPUs (AMD EPYC).", "a search for a step's saddles with the learned potential PET-MAD (93 atoms): 990 s on 16 vCPUs (Intel Xeon).", "rev-vdW-DF2 search for a saddle and its ends in our DFT code, with the learned potential PET-MAD choosing the steps (93 atoms): 532 s on 16 vCPUs (Intel Xeon).", "rev-vdW-DF2 relaxation of a slab in our DFT code (90 atoms): 31 s on 16 vCPUs (AMD EPYC).", "rev-vdW-DF2 single point on a slab in our DFT code, with a search for lower electronic states, 3 runs (90 to 93 atoms): 43 to 650 s each on 16 vCPUs (Intel Xeon).", "r²SCAN+rVV10 single point on a slab in our DFT code, with a search for lower electronic states, 2 runs (90 to 93 atoms): 135 to 226 s each on 16 vCPUs (AMD EPYC, Intel Xeon).", "optB88-vdW single point on a slab in our DFT code, with a search for lower electronic states, 2 runs (90 to 93 atoms): 32 to 166 s each on 16 vCPUs (AMD EPYC, Intel Xeon).", "RPBE single point on a slab in our DFT code, with a search for lower electronic states, 2 runs (90 to 93 atoms): 42 s each on 16 vCPUs (AMD EPYC).", "searches for saddles and their ends with a learned potential, and not DFT (93 atoms): 9 s on one shared H100.", "rev-vdW-DF2 force constants of an adsorbate by finite differences in our DFT code (93 atoms): 313 s on 16 vCPUs (AMD EPYC)."]}